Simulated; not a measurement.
{"material": "amorphous SiO₂/largely crystalline HfO₂ with an oxide layer of Be, at 10.9×10¹⁴ cations/cm²", "family": "thinner and thicker dipole layers between amorphous silica and largely crystalline hafnia", "design": {"dopant": "Be", "codopant": null, "share": 50, "cations": 12}, "added_cations_1e14_per_cm2": {"Be": 10.88}, "method": "Learned potentials made this structure. NEP89 quenched the two films, and PET-MAD relaxed them, and then, with every mass set to 25 u, melted the middle of the stack at 5000 K, held it at 3200 K for 4.5 ps, cooled it to 1400 K in 9 ps and then to 100 K, and relaxed it. r²SCAN at 500 eV (PAW, Γ point, dipole correction) then relaxed it for up to 12 steps, towards 0.12 eV/Å. Atoms tagged 0 stayed where the potentials put them, and those tagged 2 moved as one body. The undoped stacks' and crystalline oxides' values were calculated beforehand in the DFT code, with the same PAW files. A threshold shift is the vacuum step of a blank, which is the same stack with a layer of HfO₂, less this stack's. The blank's layer has as many cations as this one. What HSE06 adds to the blank is taken from a blank with eight. No cell was tested for whether bonds still join the silica to the hafnia.", "check_against_measurements": "At this dose the method failed its check. With La, Al and Y, mean shifts from the blank were 0.37 V off, where predicting no shift gives 0.29, though the three came out in the measured order. From the stack with no layer, which wasn't the check's zero, they were 0.20 V off. The measured values were interpolated or scaled from other doses, and the other elements and quantities are unchecked at this one. No measured shift was compared for Be.", "limits": "There is no silicon channel, gate metal or fixed charge, and the layer was put at the interface by hand. The potentials have no explicit long-range electrostatics. PET-MAD's energies favour large dipoles more than r²SCAN's do, so it probably exaggerates differences between layers. The slab's free faces can set its gap. The melt's height is fixed by an assumed volume for each oxide, which the added thickness mostly repeats.", "note": "This is one small glass. Its step scatters from glass to glass by 0.6 to 1.2 V, depending on the layer, so only the mean of many is a prediction. A state's shares are as the DFT code divides it among the atoms, and another division would give other shares.", "zero_of_the_shifts": "The blank only adds HfO₂ to HfO₂, which should shift nothing, yet its vacuum step lies 0.41 ± 0.05 V from that of the stack with no layer, for an unknown cause. So the zero of these shifts is unsure by about that much, and those from the blank were mostly more negative than the measured ones. This layer's mean shift is negative from the blank and positive from the stack with no layer, so the calculation doesn't show which way it moves a threshold.", "threshold_shift_of_all_cells_V": {"mean": -0.054, "standard_error": 0.084, "cells": 128, "mean_from_the_stack_with_no_layer": 0.356}, "r2SCAN": {"vacuum_step_hafnia_less_silica_eV": -2.123, "slab_gap_eV": 4.013, "highest_filled_state_shares": {"O": 0.94, "Si": 0.03, "Hf": 0.0, "Be": 0.03}, "lowest_empty_state_shares": {"O": 0.39, "Si": 0.0, "Hf": 0.61, "Be": 0.0}, "threshold_shift_V": 2.03, "largest_force_left_eV_per_angstrom": 0.111, "dopants": {"Be": {"effective_coordination_number": 3.3, "oxygen_bond_angstrom": 1.587, "share_of_its_oxygens_on_Si": 0.3, "share_of_its_oxygens_on_Hf": 0.7}}, "Si_O_Si_bridges": 42, "oxygens_on_one_Si": 12, "O_O_bonds": 0}, "HSE06_on_that_structure": {"vacuum_step_hafnia_less_silica_eV": -2.237, "slab_gap_eV": 5.128}, "structure_from_the_learned_potentials": {"cell_angstrom": [10.5, 10.5, 28.0], "elements": "O O O O Si O O Si O O O Si O O Si O O Si O O O O O O O O O O Si O Si O Si O O Si O Si O O O O Si O Si O O Si O O Si Si Si O O Si O O O O O Si Si O Si Si O Si Si Si O O O O O O O O O O O Hf Hf O Hf Hf O O O O O O O O O O O O O Hf O Hf O Hf O O O Hf O O O O Hf O O O O O Hf O Hf O Hf Hf Hf Hf Hf Hf Hf Hf O O O Hf Hf O O Hf O O O Hf O Hf Be O Be Be O O Be O O O Be Be Be Be O O Be O O Be O O Be Be", "tags": "101111010100111100110011010010011000100010010101010101110000000101001001112111112221212111222121222222121211122211112212112111112122122222221112111111111111111111111111", "positions_angstrom": [[0.751, 1.739, 9.981], [8.316, 8.392, 5.406], [4.501, 6.094, 12.826], [6.193, 3.34, 10.617], [4.566, 3.526, 10.321], [6.208, 7.846, 13.752], [6.318, 6.711, 5.227], [7.183, 2.602, 16.972], [1.421, 1.264, 5.481], [6.26, 0.747, 10.278], [6.534, 1.057, 5.906], [5.37, 5.598, 5.919], [4.009, 9.961, 10.13], [4.277, 4.899, 9.439], [8.823, 9.171, 11.482], [10.377, 2.959, 12.235], [9.181, 1.003, 5.547], [1.27, 0.757, 8.778], [7.956, 10.022, 12.46], [8.55, 1.745, 10.74], [0.269, 9.429, 5.682], [5.67, 9.144, 5.714], [8.916, 7.669, 12.235], [3.525, 7.472, 9.122], [2.613, 5.385, 7.522], [6.934, 6.065, 11.805], [7.86, 4.992, 8.083], [8.038, 2.604, 7.264], [5.761, 7.005, 12.434], [3.978, 0.631, 5.682], [2.709, 4.539, 6.138], [9.023, 6.124, 10.089], [3.872, 8.391, 10.413], [3.137, 3.019, 6.435], [5.168, 0.045, 7.979], [8.206, 8.943, 8.306], [1.46, 9.843, 9.554], [0.126, 0.5, 6.064], [1.202, 4.577, 5.545], [2.591, 0.856, 7.851], [3.656, 3.49, 11.63], [9.595, 8.329, 7.727], [6.825, 8.054, 5.988], [5.197, 7.938, 11.201], [2.78, 1.459, 6.35], [4.22, 2.139, 9.463], [8.992, 4.563, 5.744], [8.515, 6.205, 11.608], [10.44, 6.802, 5.753], [1.874, 0.047, 18.698], [10.389, 5.257, 6.226], [1.45, 9.604, 11.16], [3.793, 6.082, 8.362], [10.401, 9.493, 11.53], [9.677, 3.732, 9.803], [6.962, 1.961, 11.123], [3.939, 5.173, 5.25], [8.042, 10.459, 7.74], [7.034, 8.044, 7.617], [0.086, 0.824, 7.677], [4.993, 6.322, 7.319], [9.786, 8.22, 6.112], [7.77, 4.099, 6.734], [8.283, 8.956, 9.94], [9.235, 4.966, 8.953], [4.889, 0.652, 9.449], [6.305, 4.276, 6.075], [5.329, 0.082, 6.356], [9.998, 2.485, 10.751], [7.97, 1.132, 6.629], [10.423, 5.112, 7.861], [0.813, 7.347, 13.621], [5.102, 5.36, 16.863], [7.226, 3.886, 17.937], [5.763, 6.992, 22.719], [9.985, 7.096, 19.008], [4.566, 3.764, 19.088], [9.217, 5.422, 17.171], [4.586, 0.201, 19.075], [3.337, 3.655, 16.474], [8.526, 1.74, 20.956], [1.806, 8.737, 22.345], [4.392, 10.488, 21.246], [7.572, 9.17, 17.36], [9.64, 3.49, 21.246], [5.246, 9.144, 14.945], [5.804, 5.235, 20.763], [0.581, 2.478, 16.541], [2.386, 2.39, 13.945], [6.544, 0.2, 14.714], [8.205, 6.986, 22.771], [2.953, 10.488, 22.77], [3.277, 5.238, 20.958], [2.094, 0.186, 12.135], [0.512, 6.99, 22.717], [4.9, 8.397, 16.825], [5.763, 3.488, 22.721], [0.555, 8.736, 20.76], [2.954, 3.488, 22.773], [1.805, 5.238, 22.345], [8.204, 10.487, 22.769], [7.058, 8.737, 22.346], [7.121, 6.957, 18.548], [1.806, 1.736, 22.345], [2.51, 2.343, 18.537], [0.554, 5.238, 20.759], [10.189, 3.51, 19.061], [0.655, 9.002, 18.688], [4.589, 7.014, 19.068], [3.276, 1.739, 20.957], [8.528, 8.737, 20.956], [8.525, 5.239, 20.955], [6.002, 5.172, 18.694], [5.82, 2.716, 15.984], [8.445, 2.324, 16.072], [10.126, 8.716, 16.978], [8.204, 3.489, 22.773], [5.804, 1.73, 20.763], [1.771, 3.802, 15.296], [0.553, 1.729, 20.761], [2.568, 0.303, 14.041], [9.723, 0.124, 18.888], [7.056, 1.736, 22.347], [5.996, 8.73, 18.628], [3.548, 6.705, 17.31], [0.95, 7.904, 15.615], [0.393, 5.289, 18.425], [2.796, 6.917, 13.35], [4.391, 3.489, 21.249], [0.606, 1.784, 18.497], [2.954, 6.987, 22.771], [5.804, 8.736, 20.763], [2.421, 5.201, 18.333], [9.642, 10.489, 21.244], [7.056, 5.238, 22.347], [3.276, 8.738, 20.956], [0.513, 3.49, 22.715], [4.392, 6.99, 21.246], [5.764, 10.489, 22.719], [0.512, 10.488, 22.717], [0.945, 5.536, 16.281], [8.644, 7.387, 17.24], [6.987, 1.337, 17.947], [9.642, 6.988, 21.244], [9.93, 4.042, 13.177], [9.442, 6.934, 15.187], [5.544, 1.327, 15.174], [9.786, 6.921, 13.55], [1.92, 7.875, 17.619], [9.387, 5.438, 12.753], [4.822, 3.907, 16.313], [6.761, 1.832, 12.708], [4.212, 0.547, 15.196], [10.093, 4.018, 14.764], [7.203, 0.511, 13.312], [9.77, 2.836, 15.768], [3.212, 3.734, 18.221], [3.187, 0.923, 18.793], [2.264, 4.871, 13.604], [1.32, 9.774, 15.125], [9.915, 5.415, 15.734], [3.647, 8.94, 13.737], [2.467, 8.22, 11.358], [2.796, 3.539, 12.832], [2.907, 7.038, 15.346], [7.085, 10.226, 19.521], [6.127, 0.969, 19.287], [7.994, 0.013, 18.294]]}, "structure_after_r2SCAN": {"cell_angstrom": [10.5, 10.5, 28.0], "elements": "O O O O Si O O Si O O O Si O O Si O O Si O O O O O O O O O O Si O Si O Si O O Si O Si O O O O Si O Si O O Si O O Si Si Si O O Si O O O O O Si Si O Si Si O Si Si Si O O O O O O O O O O O Hf Hf O Hf Hf O O O O O O O O O O O O O Hf O Hf O Hf O O O Hf O O O O Hf O O O O O Hf O Hf O Hf Hf Hf Hf Hf Hf Hf Hf O O O Hf Hf O O Hf O O O Hf O Hf Be O Be Be O O Be O O O Be Be Be Be O O Be O O Be O O Be Be", "tags": "101111010100111100110011010010011000100010010101010101110000000101001001112111112221212111222121222222121211122211112212112111112122122222221112111111111111111111111111", "positions_angstrom": [[0.765, 1.758, 9.956], [8.316, 8.392, 5.406], [4.381, 6.068, 12.585], [6.232, 3.341, 10.513], [4.603, 3.528, 10.259], [6.113, 7.749, 13.616], [6.318, 6.711, 5.227], [7.045, 2.473, 16.736], [1.421, 1.264, 5.481], [6.18, 0.731, 10.334], [6.534, 1.057, 5.906], [5.37, 5.598, 5.919], [3.924, 10.006, 10.09], [4.278, 4.936, 9.46], [8.771, 9.133, 11.456], [10.27, 2.827, 12.208], [9.181, 1.003, 5.547], [1.27, 0.757, 8.778], [8.013, 10.059, 12.448], [8.532, 1.689, 10.533], [0.269, 9.429, 5.682], [5.67, 9.144, 5.714], [8.744, 7.624, 12.192], [3.496, 7.502, 9.047], [2.613, 5.385, 7.522], [6.819, 6.015, 11.615], [7.86, 4.992, 8.083], [8.038, 2.604, 7.264], [5.668, 6.963, 12.266], [3.978, 0.631, 5.682], [2.709, 4.539, 6.138], [9.008, 6.194, 10.001], [3.837, 8.425, 10.326], [3.137, 3.019, 6.435], [5.168, 0.045, 7.979], [8.206, 8.943, 8.306], [1.389, 9.811, 9.492], [0.126, 0.5, 6.064], [1.202, 4.577, 5.545], [2.591, 0.856, 7.851], [3.716, 3.404, 11.576], [9.595, 8.329, 7.727], [6.825, 8.054, 5.988], [5.181, 7.985, 11.083], [2.78, 1.459, 6.35], [4.247, 2.177, 9.358], [8.992, 4.563, 5.744], [8.398, 6.186, 11.478], [10.44, 6.802, 5.753], [1.71, -0.097, 18.424], [10.389, 5.257, 6.226], [1.386, 9.527, 11.081], [3.793, 6.082, 8.362], [10.364, 9.319, 11.466], [9.68, 3.786, 9.871], [6.986, 1.965, 11.039], [3.939, 5.173, 5.25], [8.042, 10.459, 7.74], [7.034, 8.044, 7.617], [0.086, 0.824, 7.677], [4.993, 6.322, 7.319], [9.786, 8.22, 6.112], [7.77, 4.099, 6.734], [8.21, 8.951, 9.932], [9.235, 4.966, 8.953], [4.857, 0.672, 9.425], [6.305, 4.276, 6.075], [5.329, 0.082, 6.356], [9.963, 2.44, 10.687], [7.97, 1.132, 6.629], [10.423, 5.112, 7.861], [0.686, 7.251, 13.412], [5.006, 5.258, 16.59], [7.103, 3.721, 17.749], [5.579, 6.838, 22.435], [9.813, 6.957, 18.752], [4.406, 3.626, 18.798], [9.07, 5.273, 16.932], [4.412, 0.059, 18.789], [3.204, 3.602, 16.214], [8.341, 1.587, 20.672], [1.621, 8.584, 22.061], [4.208, 10.335, 20.962], [7.39, 9.018, 17.067], [9.455, 3.337, 20.962], [5.159, 9.071, 14.779], [5.62, 5.082, 20.479], [0.445, 2.382, 16.288], [2.332, 2.301, 13.78], [6.4, 0.173, 14.517], [8.021, 6.833, 22.487], [2.769, 10.334, 22.486], [3.092, 5.085, 20.673], [1.99, 0.133, 12.046], [0.328, 6.837, 22.433], [4.731, 8.243, 16.594], [5.579, 3.334, 22.436], [0.371, 8.583, 20.476], [2.769, 3.334, 22.489], [1.621, 5.084, 22.061], [8.02, 10.334, 22.485], [6.873, 8.584, 22.062], [6.966, 6.81, 18.302], [1.622, 1.582, 22.061], [2.36, 2.19, 18.23], [0.37, 5.085, 20.475], [10.033, 3.351, 18.794], [0.493, 8.86, 18.428], [4.418, 6.853, 18.802], [3.092, 1.586, 20.672], [8.343, 8.584, 20.672], [8.341, 5.086, 20.671], [5.858, 5.031, 18.426], [5.694, 2.643, 15.749], [8.315, 2.193, 15.848], [9.961, 8.567, 16.735], [8.02, 3.336, 22.489], [5.619, 1.576, 20.479], [1.621, 3.712, 15.057], [0.369, 1.576, 20.477], [2.478, 0.195, 13.945], [9.543, -0.02, 18.603], [6.872, 1.583, 22.063], [5.824, 8.566, 18.358], [3.373, 6.533, 17.045], [0.814, 7.784, 15.403], [0.229, 5.146, 18.186], [2.663, 6.823, 13.126], [4.206, 3.336, 20.965], [0.447, 1.634, 18.22], [2.769, 6.834, 22.486], [5.62, 8.582, 20.479], [2.247, 5.036, 18.096], [9.458, 10.336, 20.96], [6.872, 5.084, 22.063], [3.092, 8.585, 20.672], [0.329, 3.336, 22.431], [4.207, 6.836, 20.962], [5.579, 10.336, 22.435], [0.328, 10.335, 22.433], [0.816, 5.481, 16.05], [8.48, 7.244, 16.979], [6.795, 1.171, 17.647], [9.458, 6.835, 20.96], [9.763, 3.968, 13.029], [9.297, 6.804, 14.97], [5.39, 1.237, 15.041], [9.66, 6.831, 13.383], [1.784, 7.74, 17.4], [9.263, 5.366, 12.583], [4.694, 3.822, 16.042], [6.911, 1.922, 12.636], [4.081, 0.444, 15.161], [9.934, 3.957, 14.59], [7.218, 0.559, 13.24], [9.625, 2.75, 15.547], [3.056, 3.588, 17.941], [3.026, 0.768, 18.463], [2.144, 4.782, 13.376], [1.206, 9.67, 14.985], [9.786, 5.318, 15.52], [3.565, 8.89, 13.594], [2.429, 8.176, 11.255], [2.755, 3.441, 12.694], [2.777, 6.942, 15.109], [6.912, 10.078, 19.243], [5.94, 0.805, 18.996], [7.812, -0.139, 18.005]]}, "run_times": ["melt and quench of 2 cells with the learned potential PET-MAD, 64 runs (168 atoms): 2,757 to 4,748 s each on 4 vCPUs (AMD EPYC, Intel Xeon).", "r²SCAN relaxation, 128 runs (168 atoms): 110 to 756 s each on 16 vCPUs (AMD EPYC, Intel Xeon).", "HSE06 single point, 4 runs (168 atoms): 396 to 638 s each on 16 vCPUs (AMD EPYC, Intel Xeon)."]}